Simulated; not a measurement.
{"formula": "Sr3LaTa3O12", "space_group": "R3m", "property": "band gap under pressure", "method": {"name": "r²SCAN, from cells of slightly less and more volume with the shape and atoms relaxed, at 0 K", "program": "dft", "known_error": "In our tests of r²SCAN on nine mostly stiff crystals without moments, the gap's dE/d ln V was on average 1.0 eV from the measured one and its dE/dP 7 meV per GPa, though a soft crystal's error per GPa can be many times that."}, "notes": ["The slopes leave out spin–orbit coupling, which can change them.", "The remaining notes are on the crystal's structure and ground state.", "In a wide-gap oxide of Ti, V, Nb, Ta, Mo or W, the gap in r²SCAN is typically 0 to 15% below the measured edge of absorption, by our tests.", "With spin–orbit coupling a gap in r²SCAN is usually too narrow, so it needn't be nearer the real one than the gap without."], "caution": "Some of these results are doubtful; see the notes after them.", "values": {"gap_slope_with_pressure_meV_per_GPa": 10.1, "gap_slope_with_log_volume_eV": -1.48, "least_direct_gap_slope_with_log_volume_eV": -1.48, "hydrostatic_bulk_modulus_GPa": 146}, "structure": {"cell": {"a": 5.638, "c": 27.169}, "sites": [["Sr", "3a", 0, 0, 0], ["Sr", "3a", 0, 0, 0.1495], ["Sr", "3a", 0, 0, 0.5722], ["La", "3a", 0, 0, 0.4277], ["Ta", "3a", 0, 0, 0.2852], ["Ta", "3a", 0, 0, 0.7091], ["Ta", "3a", 0, 0, 0.8616], ["O", "9b", 0.1628, 0.8372, 0.4951], ["O", "9b", 0.1663, 0.8337, 0.9103], ["O", "9b", 0.1666, 0.8334, 0.3261], ["O", "9b", 0.1693, 0.8307, 0.7418]], "relaxed_in": "r²SCAN", "starting_structure": "a calculated one from the Materials Project"}, "ground_state": {"method": "r²SCAN", "program": "dft", "energy_above_hull_meV_per_atom": 33, "band_gap_eV": 3.83, "band_gap_with_spin_orbit_eV": 3.71, "magnetic_order": "none"}, "notes_on_the_results": {"notes": ["With 2% less and more volume (steps of 0.02 in ln V), and the shape and atoms relaxed, the pressure changes by +3.05 and −2.78 GPa, which is a bulk modulus of 146 GPa. Each 1% of volume changes a by 0.30% and c by 0.41%.", "The r²SCAN gap changes by +27 meV when squeezed and by −32 meV when stretched, so dE/d ln V is −1.48 eV and dE/dP is 10.1 meV per GPa.", "The gap stays direct, so the least direct gap has nearly the same slope.", "A small strain leads to a lower energy, so the structure may be unstable, and these results are for it with its symmetry kept."]}, "run_times": {"this_property": ["r²SCAN relaxation in a fixed cell, 5 runs (19 atoms, 196 k-points): from 18 s to 27 s (both of those: 6 steps) on 16 vCPUs (AMD EPYC), summing to 1.8 min.", "r²SCAN single point with band energies, 3 runs (19 atoms, 32 k-points, bands at 26 k-points): 16 to 20 s each on 4 vCPUs (AMD EPYC), summing to 54 s.", "Together these used 32 vCPU-minutes."]}}